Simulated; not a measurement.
{"formula": "PuTcB4", "space_group": "Pbam", "property": "electric field gradients and quadrupole couplings", "method": {"name": "r²SCAN", "program": "dft", "known_error": "In our tests on 74 crystals, none a known magnet or with a U, 83 quadrupole couplings lay typically 10% from the measured ones, but small ones can be far off, and in four salts with nearly degenerate d orbitals Fe's Mössbauer splittings were mostly 1.6 to 3 times too large."}, "notes": ["The gradients are for atoms at rest. Vzz is the tensor's principal value of largest size. A coupling is the size of eQVzz/h, for the isotope's tabulated quadrupole moment Q (Stone, IAEA, INDC(NDS)-0833, 2021). A site's number counts its element's sites in the structure's order.", "Spin–orbit coupling is left out, which can move the gradients at and beside Pu. In our tests it moved some heavy elements' by next to nothing, and Bi's in Bi₂Se₃ by over half.", "The gradients are those of the magnetic state, whose order, uneven filling of the orbitals or slight distortion can give a site a gradient or an asymmetry that the structure's symmetry forbids. Where it makes a site's atoms differ, the largest is given. An NQR line leaves out the hyperfine field of that order, which would split it.", "The remaining notes are on the crystal's structure and ground state.", "A partly filled 5f shell has several states in r²SCAN, and a calculation can end in one that is up to 0.1 eV per atom above the lowest, with another gap and another ranking of the magnetic orders. In our tests, r²SCAN's volumes for metals with moments on plutonium ran from 6% too small to 10% too large.", "The ground state's moments on plutonium are the spins alone, without the orbital moments that spin–orbit coupling brings. The real moments on plutonium, and their order, may be quite different, and in many such metals they vanish.", "DFT can miss strong correlation in the 5f bands of plutonium, so the real states at the Fermi level may be quite different.", "r²SCAN can give a metal moments that are too large, or that the real one lacks, and can choose the wrong order."], "caution": "Some of these results are doubtful; see the notes after them.", "values": {"sites": {"Pu": {"Vzz_1e21_V_per_m2": null}, "Tc": {"Vzz_1e21_V_per_m2": 1.75, "asymmetry": 0.87, "isotope": "99Tc", "quadrupole_coupling_size_MHz": 5.47, "highest_NQR_line_MHz": 0.853}, "B1": {"Vzz_1e21_V_per_m2": -0.46, "asymmetry": 0.01, "Vzz_axis": "at 29° to its shortest bond (to B)", "isotope": "11B", "quadrupole_coupling_size_MHz": 0.448, "highest_NQR_line_MHz": 0.224}, "B2": {"Vzz_1e21_V_per_m2": 0.61, "asymmetry": 0.32, "Vzz_axis": "along c", "isotope": "11B", "quadrupole_coupling_size_MHz": 0.6, "highest_NQR_line_MHz": 0.305}, "B3": {"Vzz_1e21_V_per_m2": -0.54, "asymmetry": 0.52, "Vzz_axis": "along a", "isotope": "11B", "quadrupole_coupling_size_MHz": 0.528, "highest_NQR_line_MHz": 0.276}, "B4": {"Vzz_1e21_V_per_m2": 0.5, "asymmetry": 0.34, "Vzz_axis": "at 87° to its shortest bond (to B)", "isotope": "11B", "quadrupole_coupling_size_MHz": 0.494, "highest_NQR_line_MHz": 0.252}}}, "structure": {"cell": {"a": 5.971, "b": 11.562, "c": 3.613}, "sites": [["Pu", "4g", 0.1252, 0.1506, 0], ["Tc", "4g", 0.1331, 0.4095, 0], ["B", "4h", 0.0235, 0.6915, 0.5], ["B", "4h", 0.1126, 0.5469, 0.5], ["B", "4h", 0.1372, 0.9688, 0.5], ["B", "4h", 0.2129, 0.8151, 0.5]], "relaxed_in": "r²SCAN", "starting_structure": "a calculated one from the Materials Project"}, "ground_state": {"method": "r²SCAN", "program": "dft", "energy_above_hull_meV_per_atom": 0, "magnetic_order": "antiferromagnetic"}, "notes_on_the_results": {"notes": ["In 10²¹ V/m², Vzz comes out as −13.4 (asymmetry 0.29) at Pu. That isn't given as a value, since the f shell may be partly filled, and this calculation can't be relied on for which of its orbitals are filled.", "By Löwdin's projections, B2's p orbital along the axis of Vzz holds 0.85 electrons, and the two across it 0.84 each on average; B3's p orbital along the axis of Vzz holds 0.85 electrons, and the two across it 0.81 each on average; B4's p orbital along the axis of Vzz holds 0.77 electrons, and the two across it 0.85 each on average. These counts move charge from anions to cations, so they compare only between sites with like neighbours, and to about 0.03 electron. In our tests an imbalance of under 0.2 electron followed the gradient poorly.", "At Tc, a coarser mesh of k-points may change the gradient by up to a quarter, or by 0.04 × 10²¹ V/m² where it is small.", "Where the asymmetry is near 1, Vzz's sign and axis say little."]}, "run_times": {"this_property": ["r²SCAN single point with electric field gradients, 2 runs (48 atoms, spin-polarised): 81 s (108 k-points) and 2.3 min (210 k-points) on 16 vCPUs (AMD EPYC).", "r²SCAN single point (48 atoms, 180 k-points, spin-polarised): 2.4 min on 16 vCPUs (AMD EPYC).", "Together these used 97 vCPU-minutes."]}}